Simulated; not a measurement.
{"formula": "Na4Ba3As4", "space_group": "Immm", "property": "orbital make-up of the electronic states", "method": {"name": "r²SCAN+rVV10, with Löwdin's projections of the states", "program": "our DFT code", "known_error": "In our tests on 61 crystals, our DFT code and VASP agreed within 0.05 eV on a centre and 1 point on a share nine times in ten, but another choice of orbitals often changes a share by 10 to 60% of itself, and typically moves a centre by 0.1 eV, or by 0.3 for an early metal's d and 0.7 for a metal's p."}, "notes": ["Our DFT code projects the states on free atoms' orbitals, made orthogonal by Löwdin's method, and our own script averages over energy, so counts and shares are approximate.", "A shell's centre is the mean energy of the middle 80% of its filled states, over all its element's atoms, and its marks are the means around their 10% and 90% points. Its count includes its share of the bonds, so a formally empty shell has one too.", "Energies are from the valence-band top, and states are counted down to −17 eV. A shell may have gaps between its marks, so its centre is a mean and needn't be a level. Weight in a distant band can pull a mark far out, and the centre too.", "The shares of the highest filled and the lowest empty state are means over any states that are degenerate with them. Those within 0.3 eV can differ, since a flatter band nearby can outweigh that state.", "The rest of the states lies in shells that aren't named, such as most elements' outer s, or in no orbital, as between the atoms. Most metals' empty p shells aren't projected on, so their neighbours' counts and shares take in part of that weight.", "The empty d shell of Ba is projected on for the shares, and not for the counts.", "The d shell of Ba is wide enough to take in part of the neighbours' states, so its weight in the filled states can be too high.", "These states are calculated without spin–orbit coupling, which would split Ba 5p."], "caution": "The crystal's structure or ground state is in some doubt; see the notes after the results.", "values": {"filled_shells": {"Ba 5p": {"electrons_per_atom": 6.0, "centre_eV": -13.66, "lower_mark_eV": -13.9, "upper_mark_eV": -13.3}, "As 4s": {"electrons_per_atom": 1.8, "centre_eV": -9.47, "lower_mark_eV": -11.4, "upper_mark_eV": -8.6}, "As 4p": {"electrons_per_atom": 4.7, "centre_eV": -1.46, "lower_mark_eV": -3.1, "upper_mark_eV": -0.5}}, "shares_within_0.3_eV_of_the_valence_band_top_percent": {"As 4p": 87, "Ba 5d": 8, "the rest": 4}, "shares_within_0.3_eV_of_the_conduction_band_bottom_percent": {"Ba 5d": 51, "As 4p": 30, "As 4s": 7, "the rest": 12}, "shares_of_the_highest_filled_state_percent": {"As 4p": 93, "Ba 5d": 5, "the rest": 2}, "shares_of_the_lowest_empty_state_percent": {"Ba 5d": 52, "As 4p": 28, "As 4s": 8, "the rest": 12}}, "structure": {"cell": {"a": 4.912, "b": 7.613, "c": 16.196}, "sites": [["Na", "8l", 0, 0.2997, 0.3244], ["Ba", "2a", 0, 0, 0], ["Ba", "4j", 0.5, 0, 0.3727], ["As", "4h", 0, 0.1647, 0.5], ["As", "4i", 0, 0, 0.2086]], "relaxed_in": "r²SCAN+rVV10", "starting_structure": "a calculated one, made by putting other elements into a structure from the Materials Project or the Crystallography Open Database and relaxing it with the learned potential PET-OMat"}, "ground_state": {"method": "r²SCAN+rVV10", "program": "our DFT code", "energy_above_hull_meV_per_atom": 0, "magnetic_order": "none"}, "notes_on_the_results": {"notes": ["The highest energy at which Ba 5p holds most of the states is −13.47 eV, and the next band begins 2.15 eV above that.", "The remaining notes are on the crystal's structure and ground state.", "In r²SCAN+rVV10, a gap as narrow as this crystal's is often half the real one, or less."]}, "run_times": {"this_property": ["Our DFT code, r²SCAN+rVV10 single point with density of states, 2 runs (11 atoms, 6×6×6 k-mesh, 12×12×12 k-mesh for the density of states): 29 to 65 s each on 16 vCPUs.", "Of these, the runs added for the analysis of the shells (methods run: r²SCAN+rVV10) used 17 vCPU-minutes.", "Of these, the runs added for the analysis of the band edges (methods run: r²SCAN+rVV10) used 7.7 vCPU-minutes.", "A calculation may also rest on runs that weren't added for it."]}}